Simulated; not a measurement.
{"formula": "FeGeO3", "space_group": "C2/c", "property": "infrared spectrum", "method": {"name": "r²SCAN+U (U = 2.5 eV on Fe), from the harmonic vibrations at Γ and the Born charges, with those charges from Berry phases, and with the electronic permittivity in HSE06", "program": "dft", "known_error": "In our tests of r²SCAN on 200 measured infrared and Raman lines of 41 crystals, half of the frequencies were within 1.6% and nine in ten within 7%, soft ones worst, but no intensity was compared with a measurement; none of those tests was on a magnet."}, "notes": ["In our tests HSE06's electronic permittivity was 5% below the measured one in MnO, and 7 to 25% below PBEsol+U's in four oxides.", "By symmetry, the optical modes are 14Ag + 16Bg, seen in Raman spectra alone; and 13Au + 14Bu, seen in infrared spectra alone.", "Only a few kinds of bond are examined in naming a mode's motion, so it may also stretch others.", "The lines are at their harmonic, transverse frequencies. Stability away from Γ wasn't calculated. Intensities are areas, averaged over directions and for a mole of the formula as it's written. A relative one has the largest as 100, and is null where symmetry forbids the line. Brackets give the direction of the field that is absorbed. Only the main shares of the kinetic energy are given.", "The remaining notes are on the crystal's structure and ground state.", "In our tests on oxides, the gap in r²SCAN with a U missed measured ones by 0.5 eV on average, and was about as often too wide as too narrow.", "r²SCAN+U can choose the wrong magnetic order, or give one to a crystal that really has none."], "caution": "Some of these results are doubtful; see the notes after them.", "structure": {"cell": {"a": 9.823, "b": 9.163, "c": 5.211, "beta": 101.79}, "sites": [["Fe", "4e", 0, 0.0914, 0.25], ["Fe", "4e", 0, 0.7294, 0.25], ["Ge", "8f", 0.1994, 0.4078, 0.2834], ["O", "8f", 0.1159, 0.2596, 0.1186], ["O", "8f", 0.1195, 0.09, 0.6415], ["O", "8f", 0.1413, 0.4346, 0.5851]], "relaxed_in": "r²SCAN+U (U = 2.5 eV on Fe)", "starting_structure": "a measured one from the Crystallography Open Database"}, "values": {"infrared_active_lines": 27, "strongest_line_cm-1": 737, "its_intensity_km_per_mol": 502, "total_intensity_km_per_mol": 2890, "highest_polar_longitudinal_frequency_cm-1": 863, "lines": [{"frequency_cm-1": 103, "symmetry": "Bg", "relative_intensity": null, "raman_active": true, "kinetic_energy": "Ge 55%, Fe 28%, O 18%"}, {"frequency_cm-1": 109, "symmetry": "Ag", "relative_intensity": null, "raman_active": true, "kinetic_energy": "Ge 75%, O 24%"}, {"frequency_cm-1": 133, "symmetry": "Ag", "relative_intensity": null, "raman_active": true, "kinetic_energy": "Fe 49%, Ge 34%, O 17%"}, {"frequency_cm-1": 138, "symmetry": "Bu (⊥ b)", "relative_intensity": 0, "raman_active": false, "kinetic_energy": "Fe 72%, Ge 16%"}, {"frequency_cm-1": 145, "symmetry": "Bg", "relative_intensity": null, "raman_active": true, "kinetic_energy": "Fe 78%"}, {"frequency_cm-1": 145, "symmetry": "Ag", "relative_intensity": null, "raman_active": true, "kinetic_energy": "Fe 55%, Ge 27%, O 18%"}, {"frequency_cm-1": 147, "symmetry": "Bg", "relative_intensity": null, "raman_active": true, "kinetic_energy": "Fe 77%, Ge 15%"}, {"frequency_cm-1": 155, "symmetry": "Bu (⊥ b)", "relative_intensity": 1, "raman_active": false, "kinetic_energy": "Fe 57%, Ge 30%"}, {"frequency_cm-1": 161, "symmetry": "Au (∥ b)", "relative_intensity": 2, "raman_active": false, "kinetic_energy": "Ge 39%, Fe 37%, O 24%"}, {"frequency_cm-1": 164, "symmetry": "Bg", "relative_intensity": null, "raman_active": true, "kinetic_energy": "O 44%, Fe 31%, Ge 25%"}, {"frequency_cm-1": 187, "symmetry": "Au (∥ b)", "relative_intensity": 7, "raman_active": false, "kinetic_energy": "Fe 72%, Ge 17%"}, {"frequency_cm-1": 195, "symmetry": "Bg", "relative_intensity": null, "raman_active": true, "kinetic_energy": "Fe 54%, Ge 26%, O 21%"}, {"frequency_cm-1": 199, "symmetry": "Bu (⊥ b)", "relative_intensity": 19, "raman_active": false, "kinetic_energy": "O 58%, Fe 31%"}, {"frequency_cm-1": 216, "symmetry": "Bu (⊥ b)", "relative_intensity": 3, "raman_active": false, "kinetic_energy": "Fe 41%, Ge 35%, O 24%"}, {"frequency_cm-1": 225, "symmetry": "Ag", "relative_intensity": null, "raman_active": true, "kinetic_energy": "Fe 45%, Ge 33%, O 22%"}, {"frequency_cm-1": 225, "symmetry": "Bu (⊥ b)", "relative_intensity": 16, "raman_active": false, "kinetic_energy": "O 49%, Fe 37%"}, {"frequency_cm-1": 241, "symmetry": "Ag", "relative_intensity": null, "raman_active": true, "kinetic_energy": "O 55%, Fe 25%, Ge 20%"}, {"frequency_cm-1": 242, "symmetry": "Bg", "relative_intensity": null, "raman_active": true, "kinetic_energy": "Ge 38%, O 36%, Fe 26%"}, {"frequency_cm-1": 245, "symmetry": "Bu (⊥ b)", "relative_intensity": 6, "raman_active": false, "kinetic_energy": "O 61%, Fe 32%"}, {"frequency_cm-1": 247, "symmetry": "Au (∥ b)", "relative_intensity": 0, "raman_active": false, "kinetic_energy": "O 76%, Ge 20%"}, {"frequency_cm-1": 263, "symmetry": "Au (∥ b)", "relative_intensity": 4, "raman_active": false, "kinetic_energy": "Ge 41%, Fe 38%, O 22%"}, {"frequency_cm-1": 272, "symmetry": "Bg", "relative_intensity": null, "raman_active": true, "kinetic_energy": "O 73%, Fe 24%"}, {"frequency_cm-1": 278, "symmetry": "Bg", "relative_intensity": null, "raman_active": true, "kinetic_energy": "O 57%, Fe 25%, Ge 19%"}, {"frequency_cm-1": 280, "symmetry": "Au (∥ b)", "relative_intensity": 0, "raman_active": false, "kinetic_energy": "Ge 46%, O 46%"}, {"frequency_cm-1": 291, "symmetry": "Ag", "relative_intensity": null, "raman_active": true, "kinetic_energy": "O 52%, Ge 30%, Fe 18%"}, {"frequency_cm-1": 295, "symmetry": "Bu (⊥ b)", "relative_intensity": 11, "raman_active": false, "kinetic_energy": "O 83%"}, {"frequency_cm-1": 310, "symmetry": "Au (∥ b)", "relative_intensity": 0, "raman_active": false, "kinetic_energy": "O 85%"}, {"frequency_cm-1": 321, "symmetry": "Ag", "relative_intensity": null, "raman_active": true, "kinetic_energy": "O 94%"}, {"frequency_cm-1": 325, "symmetry": "Bg", "relative_intensity": null, "raman_active": true, "kinetic_energy": "O 38%, Fe 33%, Ge 29%"}, {"frequency_cm-1": 328, "symmetry": "Bu (⊥ b)", "relative_intensity": 0, "raman_active": false, "kinetic_energy": "O 52%, Fe 24%, Ge 24%"}, {"frequency_cm-1": 357, "symmetry": "Bu (⊥ b)", "relative_intensity": 84, "raman_active": false, "kinetic_energy": "O 80%, Fe 15%"}, {"frequency_cm-1": 360, "symmetry": "Ag", "relative_intensity": null, "raman_active": true, "kinetic_energy": "O 92%"}, {"frequency_cm-1": 365, "symmetry": "Au (∥ b)", "relative_intensity": 64, "raman_active": false, "kinetic_energy": "O 83%"}, {"frequency_cm-1": 374, "symmetry": "Bg", "relative_intensity": null, "raman_active": true, "kinetic_energy": "O 91%"}, {"frequency_cm-1": 390, "symmetry": "Ag", "relative_intensity": null, "raman_active": true, "kinetic_energy": "O 85%"}, {"frequency_cm-1": 407, "symmetry": "Au (∥ b)", "relative_intensity": 16, "raman_active": false, "kinetic_energy": "O 75%, Ge 23%"}, {"frequency_cm-1": 407, "symmetry": "Bg", "relative_intensity": null, "raman_active": true, "kinetic_energy": "O 70%, Ge 19%"}, {"frequency_cm-1": 428, "symmetry": "Bu (⊥ b)", "relative_intensity": 23, "raman_active": false, "kinetic_energy": "O 73%"}, {"frequency_cm-1": 445, "symmetry": "Ag", "relative_intensity": null, "raman_active": true, "kinetic_energy": "O 92%"}, {"frequency_cm-1": 447, "symmetry": "Au (∥ b)", "relative_intensity": 3, "raman_active": false, "kinetic_energy": "O 99%"}, {"frequency_cm-1": 450, "symmetry": "Bg", "relative_intensity": null, "raman_active": true, "kinetic_energy": "O 88%"}, {"frequency_cm-1": 524, "symmetry": "Bu (⊥ b)", "relative_intensity": 47, "raman_active": false, "kinetic_energy": "O 80%, Ge 19%", "motion": "stretches Ge–O"}, {"frequency_cm-1": 549, "symmetry": "Ag", "relative_intensity": null, "raman_active": true, "kinetic_energy": "O 83%, Ge 16%"}, {"frequency_cm-1": 566, "symmetry": "Bg", "relative_intensity": null, "raman_active": true, "kinetic_energy": "O 76%, Ge 24%", "motion": "stretches Ge–O"}, {"frequency_cm-1": 575, "symmetry": "Au (∥ b)", "relative_intensity": 11, "raman_active": false, "kinetic_energy": "O 83%, Ge 16%", "motion": "stretches Ge–O"}, {"frequency_cm-1": 706, "symmetry": "Bg", "relative_intensity": null, "raman_active": true, "kinetic_energy": "O 87%", "motion": "stretches Ge–O"}, {"frequency_cm-1": 707, "symmetry": "Ag", "relative_intensity": null, "raman_active": true, "kinetic_energy": "O 91%", "motion": "stretches Ge–O"}, {"frequency_cm-1": 708, "symmetry": "Bu (⊥ b)", "relative_intensity": 63, "raman_active": false, "kinetic_energy": "O 91%", "motion": "stretches Ge–O"}, {"frequency_cm-1": 716, "symmetry": "Au (∥ b)", "relative_intensity": 32, "raman_active": false, "kinetic_energy": "O 88%", "motion": "stretches Ge–O"}, {"frequency_cm-1": 737, "symmetry": "Bu (⊥ b)", "relative_intensity": 100, "raman_active": false, "kinetic_energy": "O 84%, Ge 16%", "motion": "stretches Ge–O"}, {"frequency_cm-1": 770, "symmetry": "Ag", "relative_intensity": null, "raman_active": true, "kinetic_energy": "O 81%, Ge 19%", "motion": "stretches Ge–O"}, {"frequency_cm-1": 771, "symmetry": "Bg", "relative_intensity": null, "raman_active": true, "kinetic_energy": "O 86%", "motion": "stretches Ge–O"}, {"frequency_cm-1": 785, "symmetry": "Au (∥ b)", "relative_intensity": 14, "raman_active": false, "kinetic_energy": "O 96%", "motion": "stretches Ge–O"}, {"frequency_cm-1": 801, "symmetry": "Bu (⊥ b)", "relative_intensity": 25, "raman_active": false, "kinetic_energy": "O 88%", "motion": "stretches Ge–O"}, {"frequency_cm-1": 803, "symmetry": "Bg", "relative_intensity": null, "raman_active": true, "kinetic_energy": "O 94%", "motion": "stretches Ge–O"}, {"frequency_cm-1": 811, "symmetry": "Ag", "relative_intensity": null, "raman_active": true, "kinetic_energy": "O 92%", "motion": "stretches Ge–O"}, {"frequency_cm-1": 818, "symmetry": "Au (∥ b)", "relative_intensity": 23, "raman_active": false, "kinetic_energy": "O 86%", "motion": "stretches Ge–O"}]}, "ground_state": {"method": "r²SCAN+U", "program": "dft", "energy_above_hull_meV_per_atom": 8, "magnetic_order": "antiferromagnetic"}, "notes_on_the_results": {"notes": ["The second strongest line, at 357 cm⁻¹, is 84% as strong as the strongest, so a small error could make them change places.", "The Born charges, as means over directions and each element's atoms, are 2.38 for Fe, 3.35 for Ge and −1.91 for O. A line's dipole needn't follow from the mean Born charges, since their principal values run from −2.77 to −1.23 for O."]}, "run_times": {"this_property": ["r²SCAN+U finite-difference Γ-point phonons with their ground state (40 atoms, 54 k-points, spin-polarised): 4.2 h on 16 vCPUs (AMD EPYC).", "r²SCAN+U single point with Berry-phase polarisation, 31 runs (40 atoms, 112 k-points, spin-polarised): 5.0 to 16 min each on 16 vCPUs (AMD EPYC), summing to 6.7 h.", "HSE06 single point (40 atoms, 20 k-points, spin-polarised): 34 min on 16 vCPUs (AMD EPYC).", "HSE06 DFPT permittivity and Born charges with their ground state (40 atoms, 20 k-points, spin-polarised): 2.8 h on 32 vCPUs (AMD EPYC).", "Together these used 272 vCPU-hours."]}}